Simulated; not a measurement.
{"formula": "SrMo6Te8", "space_group": "R-3", "property": "electric field gradients and quadrupole couplings", "method": {"name": "r²SCAN+rVV10", "program": "dft", "known_error": "In our tests on 74 crystals, 83 quadrupole couplings of various elements lay typically 10% from the measured ones, and within 25% four times in five, though small ones can be far off."}, "notes": ["The gradients are for atoms at rest. Vzz is the tensor's principal value of largest size. A coupling is the size of eQVzz/h, for the isotope's tabulated quadrupole moment Q (Stone, IAEA, INDC(NDS)-0833, 2021). A site's number counts its element's sites in the structure's order.", "Spin–orbit coupling is left out, which can move the gradients at and beside Te. In our tests it moved some heavy elements' by next to nothing, and Bi's in Bi₂Se₃ by over half."], "caution": "Some of these results are doubtful; see the notes after them.", "structure": {"cell": {"a": 10.142, "c": 12.895}, "sites": [["Sr", "3a", 0, 0, 0], ["Mo", "18f", 0.0096, 0.1575, 0.4138], ["Te", "6c", 0, 0, 0.2433], ["Te", "18f", 0.0012, 0.3604, 0.2497]], "relaxed_in": "r²SCAN+rVV10", "starting_structure": "a guess, made by putting other elements into another crystal's structure, and relaxing or resizing it with learned potentials"}, "values": {"sites": {"Sr": {"Vzz_1e21_V_per_m2": -4.48, "asymmetry": 0.0, "isotope": "87Sr", "quadrupole_coupling_size_MHz": 33.1, "highest_NQR_line_MHz": 5.51}, "Mo": {"Vzz_1e21_V_per_m2": -3.5, "asymmetry": 0.39, "Vzz_axis": "towards a neighbouring Te", "isotope": "95Mo", "quadrupole_coupling_size_MHz": 1.86, "highest_NQR_line_MHz": 0.543}, "Te1": {"Vzz_1e21_V_per_m2": -4.6, "asymmetry": 0.0}, "Te2": {"Vzz_1e21_V_per_m2": 14.1, "asymmetry": 0.96}}}, "ground_state": {"method": "r²SCAN+rVV10", "program": "dft", "energy_above_hull_meV_per_atom": 26, "magnetic_order": "none"}, "notes_on_the_results": {"notes": ["By Löwdin's projections, Mo's d orbitals hold 5.34 electrons, and dxy + dx²−y² − (dxz + dyz)/2 − dz² is −0.06, with z along the axis of Vzz. These counts move charge from anions to cations, so they compare only between sites with like neighbours, and to about 0.03 electron. A positive imbalance makes Vzz more positive, but uneven p orbitals, which aren't counted, often outweigh it.", "At Sr, Te1 and Te2, a coarser mesh of k-points may change the gradient by up to a quarter, or by 0.04 × 10²¹ V/m² where it is small.", "Where the asymmetry is near 1, Vzz's sign and axis say little.", "The remaining notes are on the crystal's structure and ground state.", "Spin–orbit coupling takes the ground state's density of states at the Fermi level from 0.44 to 0.31 per eV per atom."]}, "run_times": {"this_property": ["r²SCAN+rVV10 single point with electric field gradients, 2 runs (15 atoms): 9 s (250 k-points) and 15 s (500 k-points) on 16 vCPUs (AMD EPYC).", "r²SCAN+rVV10 single point (15 atoms, 250 k-points): 37 s on 16 vCPUs (Intel Xeon).", "Together these used 16 vCPU-minutes."]}}